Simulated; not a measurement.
{"formula": "Ge7F16", "space_group": "Cc", "property": "spontaneous polarisation and its reversal", "method": {"name": "r²SCAN+rVV10, by the Berry phase along a path from a relaxed non-polar structure, at 0 K", "program": "The DFT code, with our own scripts for that structure, the path, the branch and the barrier", "known_error": "In our tests on 22 ferroelectric phases, the polarisation at 0 K was typically 28% from the one measured at finite temperature and usually too high, by half or more in all five with barriers under 5 meV per atom. At worst it was 6.6 times the measured one in SrBi₂Ta₂O₉ and 3.5 times in Sn₂P₂S₆, or 1.9 and 2.3 times other published values, which we took up only after seeing those misses. No measurement tests the barrier or the field."}, "notes": ["The polarisation is the change from the reference, a non-polar structure halfway to the reversed crystal, on the one branch that the Berry phase follows over 7 points of a path from there to the crystal, which are interpolated and not relaxed. It is the charge that this route carries, and one that moves other atoms, or turns whole molecules, can give another size or the opposite sign.", "The components add as vectors along the cell's oblique axes, and so aren't projections.", "The reference was relaxed with its symmetry held, and is given with its own axes, origin and order of sites.", "The ideal field comes from the path's steepest slope of the energy against the polarisation, with the whole crystal turning over at once. Real crystals switch at far lower fields, by moving the walls between domains, if they don't break down first.", "The search went on to far references, which take a large shear, or a shift of over 1.2 Å for some atom or 0.56 Å as a root mean square.", "Of six far references that were found, DFT was given only the two that a learned potential, PET-OMat, chose after relaxing each itself. No value here is the potential's.", "References were sought only in the crystal's primitive cell. An antipolar order that needs a larger cell wasn't tried, and could lie far lower, even below the crystal.", "The remaining notes are on the crystal's structure and ground state.", "The gap of a halide in r²SCAN+rVV10 is typically 25 to 35% too narrow, by our tests."], "caution": "Some of these results are doubtful; see the notes after them.", "values": {"spontaneous_polarisation_μC_per_cm2": 11.6, "switching_barrier_upper_bound_meV_per_atom": 9.3, "polar_well_depth_upper_bound_meV_per_atom": 4.6, "ideal_switching_field_upper_bound_MV_per_cm": 30.2, "its_components_along_the_axes_μC_per_cm2": {"a": -9.3, "c": 7.0}, "quanta_between_branches_μC_per_cm2": {"a": 43.1, "c": 24.4}, "shifts_along_the_polarisation_Å": {"Ge1": 0.14, "Ge2": -0.12, "Ge3": 0.04, "Ge4": -0.01, "Ge5": 0.09, "Ge6": 0.26, "Ge7": -0.08, "F1": -0.03, "F2": -0.26, "F3": 0.4, "F4": 0.03, "F5": 0.37, "F6": -0.45, "F7": 0.38, "F8": -0.43, "F9": -0.16, "F10": -0.05, "F11": 0.35, "F12": -0.08, "F13": 0.11, "F14": -0.02, "F15": -0.13, "F16": -0.03}, "reference_band_gap_eV": 4.99, "reference_energy_above_the_crystal_meV_per_atom": 4.6, "reference_structure": {"space_group": "C2/c", "cell": {"a": 17.248, "b": 7.537, "c": 10.239, "beta": 91.8}, "sites": [["Ge", "4e", 0, 0.1755, 0.25], ["Ge", "8f", 0.0715, 0.329, 0.8981], ["Ge", "8f", 0.148, 0.0785, 0.5205], ["Ge", "8f", 0.2027, 0.4319, 0.1896], ["F", "8f", 0.0272, 0.1742, 0.0804], ["F", "8f", 0.0707, 0.3456, 0.2863], ["F", "8f", 0.0721, 0.0093, 0.284], ["F", "8f", 0.121, 0.4856, 0.0114], ["F", "8f", 0.1523, 0.3647, 0.7526], ["F", "8f", 0.1557, 0.1662, 0.958], ["F", "8f", 0.2225, 0.0058, 0.6466], ["F", "8f", 0.234, 0.114, 0.4022]]}}, "structure": {"cell": {"a": 17.753, "b": 7.405, "c": 10.041, "beta": 89.93}, "sites": [["Ge", "4a", 0, 0.0583, 0], ["Ge", "4a", 0.0712, 0.4144, 0.6649], ["Ge", "4a", 0.1373, 0.1462, 0.2889], ["Ge", "4a", 0.2181, 0.3239, 0.95], ["Ge", "4a", 0.282, 0.1679, 0.5973], ["Ge", "4a", 0.3529, 0.3911, 0.2349], ["Ge", "4a", 0.4257, 0.0692, 0.8897], ["F", "4a", 0.0624, 0.1428, 0.4365], ["F", "4a", 0.069, 0.3287, 0.2165], ["F", "4a", 0.0784, 0.0234, 0.7126], ["F", "4a", 0.138, 0.4568, 0.9039], ["F", "4a", 0.1598, 0.143, 0.0077], ["F", "4a", 0.2186, 0.4269, 0.1117], ["F", "4a", 0.2189, 0.2257, 0.7831], ["F", "4a", 0.2802, 0.4941, 0.3898], ["F", "4a", 0.3004, 0.1954, 0.9901], ["F", "4a", 0.338, 0.023, 0.7026], ["F", "4a", 0.3481, 0.3659, 0.6574], ["F", "4a", 0.3734, 0.136, 0.4486], ["F", "4a", 0.4312, 0.4956, 0.3457], ["F", "4a", 0.4464, 0.3779, 0.0875], ["F", "4a", 0.4896, 0.1147, 0.292], ["F", "4a", 0.4931, 0.0079, 0.0452]], "relaxed_in": "r²SCAN+rVV10", "starting_structure": "a calculated one from the Materials Project"}, "ground_state": {"method": "r²SCAN+rVV10", "program": "dft", "energy_above_hull_meV_per_atom": 9, "magnetic_order": "none"}, "notes_on_the_results": {"notes": ["The shifts of the crystal's sites run from the reference to the crystal, and are measured from the mean of the F atoms. The largest shift in any direction is 1.03 Å, of F.", "The path has a hump, 45% of the way from the crystal to the reference. It may be far smaller or absent on a better path, and another route could be easier. Without the hump, the barrier would be the reference's own height.", "The path has a gap at every point that was calculated.", "A far one, in space group C2/c, lies 4.6 meV per atom above the crystal. It gives no polarisation, since on the way to it the gap closes, or falls under 0.15 eV, in r²SCAN+rVV10 (whose gaps are usually too narrow).", "A far one, in space group C2/c, lies 126 meV per atom above the crystal. It gives no polarisation, since it has no gap, or one under 0.15 eV, in r²SCAN+rVV10 (whose gaps are usually too narrow)."]}, "run_times": {"this_property": ["r²SCAN+rVV10 relaxation, 13 runs (46 atoms): from 19 s (30 k-points, 2 steps) to 1.9 min (18 k-points, 27 steps) on 16 vCPUs (AMD EPYC), summing to 12 min.", "r²SCAN+rVV10 single point with band energies, 4 runs (46 atoms, 18 k-points): from 15 s (bands at 12 k-points) to 29 s (bands at 52 k-points) on 16 vCPUs (AMD EPYC), summing to 88 s.", "r²SCAN+rVV10 single point with Berry-phase polarisation, 27 runs (46 atoms, 48 k-points): 16 to 33 s each on 16 vCPUs (AMD EPYC), summing to 11 min.", "The learned potential PET-OMat, screening of polarisation-switching paths (46 atoms, 6 paths): 86 s on 4 vCPUs (AMD EPYC).", "r²SCAN+rVV10 single point, 2 runs (46 atoms): 19 s (60 k-points) and 57 s (162 k-points) on 16 vCPUs (AMD EPYC).", "Together these used 6.9 vCPU-hours."]}}